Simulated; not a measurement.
{"formula": "NaNd(SeO4)2", "space_group": "I-4m2", "property": "effective masses", "method": {"name": "r²SCAN without spin–orbit coupling or phonons, as the bare bands' conductivity masses, averaged over each edge's carriers at 300 K", "program": "Our DFT code and BoltzTraP2 26.3.1"}, "notes": ["A carrier's mass is the harmonic mean over directions.", "The distance to the next band is the least at one k-point, among the states within 0.1 eV of the edge.", "Real 4f levels, which are left out, can lie within the gap, and then take the place of a band edge.", "The remaining notes are on the crystal's structure and ground state.", "Nd is calculated as trivalent, with its 4f electrons held in the core, so their moment and levels are left out. Its PAW file is pslibrary's, regenerated with an added f projector that was set by agreement with VASP.", "The gap in r²SCAN is usually too narrow, but the 4f levels that are left out, above all Pr's and Tb's, can really lie inside a wide gap, and make the real one narrower still."], "caution": "Some of these results are doubtful; see the notes after them.", "structure": {"cell": {"a": 7.269, "c": 6.393}, "sites": [["Na", "2a", 0, 0, 0], ["Nd", "2c", 0, 0.5, 0.25], ["Se", "2b", 0, 0, 0.5], ["Se", "2d", 0, 0.5, 0.75], ["O", "8i", 0.1791, 0, 0.6559], ["O", "8i", 0.3235, 0, 0.0882]], "relaxed_in": "r²SCAN", "starting_structure": "a calculated one from the Alexandria database"}, "values": {"electron_mass_mₑ": 0.57, "electron_masses_by_direction_mₑ": {"in the ab plane": 0.56, "along c": 0.58}, "electron_density_of_states_mass_mₑ": 0.55, "effective_density_of_conduction_states_at_300_K_per_cm3": 1e+19, "conduction_bottom_at": "Γ", "distance_to_the_next_conduction_band_eV": 1.4, "hole_mass_mₑ": 4.7, "hole_masses_by_direction_mₑ": {"in the ab plane": 3.8, "along c": 8.9}, "hole_density_of_states_mass_mₑ": 6.1, "effective_density_of_valence_states_at_300_K_per_cm3": 3.8e+20, "valence_top_at": "Γ", "distance_to_the_next_valence_band_eV": 0.01}, "ground_state": {"method": "r²SCAN", "program": "our DFT code", "energy_above_hull_meV_per_atom": 0, "magnetic_order_without_4f_moments": "none"}, "notes_on_the_results": {"on_the_method": {"known_error": "We have no test on bands as narrow as its holes', whose masses depend strongly on the functional, and whose real carriers often hop as small polarons."}}, "run_times": {"this_property": ["Our DFT code, r²SCAN single point with band energies, 2 runs (12 atoms, 4×4×4 k-mesh): 12 s (bands at 40 k-points) and 35 s (bands at 82 k-points) on 4 vCPUs (Intel Xeon).", "Our DFT code, r²SCAN single point with band energies, 3 runs (12 atoms, 4×4×4 k-mesh): from 15 s to 24 s (both of those: bands at 320 k-points) on 16 vCPUs (Intel Xeon), summing to 61 s.", "BoltzTraP2, band interpolation and Boltzmann transport (12 atoms, 7 bands, 279 irreducible k-points): 9 s on 4 vCPUs (AMD EPYC).", "Together these used 20 vCPU-minutes."]}}